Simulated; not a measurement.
{"material": "ZrSeS on HfSSe", "family": "stacked monolayers of transition-metal dichalcogenides", "design": {"first": "HfSSe", "second": "ZrSeS"}, "what": "The band offsets of one monolayer on another. The barrier for an electron is the second sheet's conduction edge less the first's, and for a hole the first's valence edge less the second's. Where a sheet's two faces are of different elements, the one named last faces the other sheet. A polar sheet's free structure may be given either way up. No sheet's stability was tested. Structures are Cartesian, in Å.", "method": "Each free sheet is relaxed in r²SCAN+rVV10 within its structure type, after a rough relaxation in PBEsol. Its band edges against the vacuum are HSE06's, with r²SCAN's shift by spin–orbit coupling. A slightly strained common cell, relaxed in r²SCAN+rVV10, adds the dipole that joining makes. It stands for a twisted or incommensurate stack, on which the spacing and binding depend. The sheets' mixing of states and screening of each other are left out, as are excitons, and an alloy is one ordered cell. All is in VASP, without spin polarisation.", "check_against_measurements": {"summary": "Five measured barriers for electrons, all between dichalcogenides of Mo, W or Pt, were missed by 0.07 eV on average, and the difference between two that share a sheet by 0.13 eV, against 0.29 for predicting no change. Three are differences of excitons' energies that neglect their binding, so are probably too small (Baranowski 2017, Catanzaro 2023, Zhao 2024), one is converted from a valence offset (Li 2021, with Goryca 2019's gaps), and the only one from tunnelling spectra was missed by 0.26 eV (Zhang 2025). No polar sheet, no sheet of Zr, Hf or Pd, and no gap or binding energy was checked.", "properties": {"barrier for electrons": {"bar": "missed, with only five measured junctions and four independent changes, where it asks for six of each (their error in a change was 0.13 eV, against 0.29 for predicting none)", "least_change_taken_as_resolved": "0.3 eV"}}, "failed": {"barrier for holes": "an error in a change of 1.12 eV, against a bar of 0.35 and 1.07 for predicting no change, mostly through three doubtful measurements among nine"}}, "caution": "Some of these results are doubtful; see the notes after them.", "first": {"name": "HfSSe", "formula": "HfSeS", "structure_type": "octahedra, like CdI₂", "edges_against_the_facing_vacuum_eV": {"r2SCAN": {"valence": -6.143, "conduction": -4.984}, "HSE06": {"valence": -6.394, "conduction": -4.838}, "HSE06_with_spin_orbit_shift": {"valence": -6.246, "conduction": -4.835}}, "edges_in_this_cell's_zone": ["Γ", "M"], "gap_eV": 1.411, "least_direct_gap_eV": 2.289, "vacuum_rise_from_far_to_facing_side_eV": 0.069, "before_relaxing": {"symbols": ["S", "Hf", "Se"], "cell": [[3.6465, 0.0, 0.0], [-1.82325, 3.157962, 0.0], [0.0, 0.0, 17.129279]], "positions": [[-0.0, 2.105308, 7.0], [0.0, 0.0, 8.438812], [1.82325, 1.052654, 10.129279]]}, "relaxed": {"symbols": ["S", "Hf", "Se"], "cell": [[3.689182, 0.0, 0.0], [-1.844591, 3.194925, 0.0], [0.0, 0.0, 16.992775]], "positions": [[-0.0, 2.12995, 7.0], [-0.0, 0.0, 8.385896], [1.844591, 1.064975, 9.992775]]}}, "second": {"name": "ZrSeS", "formula": "ZrSeS", "structure_type": "octahedra, like CdI₂", "edges_against_the_facing_vacuum_eV": {"r2SCAN": {"valence": -6.17, "conduction": -5.092}, "HSE06": {"valence": -6.421, "conduction": -4.932}, "HSE06_with_spin_orbit_shift": {"valence": -6.305, "conduction": -4.929}}, "edges_in_this_cell's_zone": ["Γ", "M"], "gap_eV": 1.376, "least_direct_gap_eV": 1.981, "vacuum_rise_from_far_to_facing_side_eV": -0.084, "before_relaxing": {"symbols": ["S", "Zr", "Se"], "cell": [[3.6751, 0.0, 0.0], [-1.83755, 3.18273, 0.0], [0.0, 0.0, 17.151943]], "positions": [[-0.0, 2.12182, 7.0], [0.0, 0.0, 8.450097], [1.83755, 1.06091, 10.151943]]}, "relaxed": {"symbols": ["S", "Zr", "Se"], "cell": [[3.73564, 0.0, 0.0], [-1.86782, 3.235159, 0.0], [0.0, 0.0, 17.006284]], "positions": [[-0.0, 2.156773, 7.0], [-0.0, 0.0, 8.38677], [1.86782, 1.078386, 10.006284]]}}, "alignment": "type II, with electrons in ZrSeS and holes in HfSSe, 1.34 eV apart", "barriers_from_first_into_second_eV": {"electron": -0.07, "hole": 0.036}, "stack": {"principal_strains": [[0.0063, 0.0063], [-0.0062, -0.0062]], "spacing_A": 3.354, "rigid_binding_meV_per_A2": 13.7, "rise_of_second_sheet_by_the_dipole_eV": 0.023, "before_relaxing": {"symbols": ["S", "Hf", "Se", "S", "Hf", "Se", "S", "Hf", "Se", "S", "Hf", "Se", "S", "Hf", "Se", "S", "Hf", "Se", "S", "Hf", "Se", "S", "Zr", "Se", "S", "Zr", "Se", "S", "Zr", "Se", "S", "Zr", "Se", "S", "Zr", "Se", "S", "Zr", "Se", "S", "Zr", "Se"], "cell": [[9.822308, 0.0, 0.0], [4.911154, 8.506368, 0.0], [0.0, 0.0, 23.338059]], "positions": [[9.822308, 5.670912, 7.0], [8.419122, 7.291173, 8.385896], [7.717528, 5.265847, 9.992775], [3.507967, 4.455717, 7.0], [11.927089, 6.075977, 8.385896], [11.225495, 4.050652, 9.992775], [7.015935, 3.240521, 7.0], [5.612748, 4.860782, 8.385896], [4.911154, 2.835456, 9.992775], [10.523902, 2.025326, 7.0], [9.120715, 3.645586, 8.385896], [8.419121, 1.620261, 9.992775], [4.209561, 0.81013, 7.0], [2.806374, 2.430391, 8.385896], [2.10478, 0.405065, 9.992775], [12.628682, 8.101303, 7.0], [6.314341, 1.215195, 8.385896], [10.523902, 7.696238, 9.992775], [6.314341, 6.886108, 7.0], [0.0, 0.0, 8.385896], [4.209561, 6.481043, 9.992775], [10.132308, 5.840912, 13.331775], [11.535495, 7.461173, 14.718545], [9.430715, 7.866238, 16.338059], [9.430715, 2.195326, 13.331775], [10.833902, 3.815586, 14.718545], [8.729122, 4.220652, 16.338059], [6.624341, 4.625717, 13.331775], [8.027528, 6.245977, 14.718545], [5.922748, 6.651043, 16.338059], [5.922747, 0.98013, 13.331775], [7.325935, 2.600391, 14.718545], [5.221154, 3.005456, 16.338059], [3.116374, 3.410521, 13.331775], [4.519561, 5.030782, 14.718545], [12.237089, 5.435847, 16.338059], [7.325934, 8.271303, 13.331775], [3.817967, 1.385195, 14.718545], [1.713187, 1.790261, 16.338059], [13.640275, 7.056107, 13.331775], [0.31, 0.17, 14.718545], [8.027528, 0.575065, 16.338059]]}, "relaxed": {"symbols": ["S", "Hf", "Se", "S", "Hf", "Se", "S", "Hf", "Se", "S", "Hf", "Se", "S", "Hf", "Se", "S", "Hf", "Se", "S", "Hf", "Se", "S", "Zr", "Se", "S", "Zr", "Se", "S", "Zr", "Se", "S", "Zr", "Se", "S", "Zr", "Se", "S", "Zr", "Se", "S", "Zr", "Se"], "cell": [[9.822308, 0.0, 0.0], [4.911154, 8.506368, 0.0], [0.0, 0.0, 23.351245]], "positions": [[9.822788, 5.671016, 7.001142], [8.419355, 7.290937, 8.374756], [7.721009, 5.268027, 9.971745], [3.507983, 4.454138, 7.000231], [11.926504, 6.07588, 8.375433], [11.224046, 4.050646, 9.975707], [7.015328, 3.240858, 7.000245], [5.613197, 4.860136, 8.373955], [4.912384, 2.835745, 9.976543], [10.522953, 2.025634, 7.0], [9.121135, 3.645461, 8.37535], [8.415763, 1.6179, 9.970694], [4.210347, 0.81074, 7.000303], [2.806607, 2.431424, 8.374312], [2.102967, 0.408913, 9.964335], [12.628781, 8.100925, 7.000146], [6.31388, 1.215019, 8.373535], [10.523738, 7.6958, 9.975482], [6.314692, 6.88647, 7.00014], [-0.000204, 0.000293, 8.374321], [4.211795, 6.477661, 9.963993], [10.131508, 5.840546, 13.319112], [11.534616, 7.461061, 14.721706], [9.431015, 7.865776, 16.35045], [9.436138, 2.19779, 13.325303], [10.833037, 3.815947, 14.721797], [8.72879, 4.221154, 16.351007], [6.621365, 4.622174, 13.324745], [8.028515, 6.245846, 14.72193], [5.922726, 6.650341, 16.350766], [5.924186, 0.98063, 13.319344], [7.32479, 2.600093, 14.721497], [5.221467, 3.005104, 16.35101], [3.116569, 3.411767, 13.320948], [4.519616, 5.030185, 14.721783], [12.236719, 5.435541, 16.351189], [7.328218, 8.266749, 13.331728], [3.818553, 1.385219, 14.721161], [1.713374, 1.790797, 16.350519], [13.636443, 7.061293, 13.33185], [0.309252, 0.170094, 14.722122], [8.027306, 0.575635, 16.351245]]}}, "notes_on_the_results": {"warnings": ["One barrier is too near zero for this method to settle the type of alignment."]}, "run_times": ["r²SCAN+rVV10 relaxation of a free sheet in VASP, on 9×9 k-points, 2 runs (3 atoms): 398 to 1,118 s each on 16 vCPUs (AMD EPYC).", "r²SCAN and HSE06 bands of a free sheet in VASP, on 12×12 k-points, 2 runs (3 atoms): 125 to 145 s each on 16 vCPUs (Intel Xeon).", "r²SCAN bands of a free sheet with spin–orbit coupling in VASP, on 24×24 k-points, 2 runs (3 atoms): 272 to 318 s each on 16 vCPUs (AMD EPYC, Intel Xeon).", "r²SCAN+rVV10 search for the stack's spacing in VASP, on 3×3 k-points (42 atoms): 877 s on 16 vCPUs (AMD EPYC).", "r²SCAN+rVV10 relaxation of the stack in VASP, on 3×3 k-points (42 atoms): 1,643 s on 16 vCPUs (AMD EPYC).", "r²SCAN+rVV10 energy and dipole of the stack in VASP, on 3×3 k-points (42 atoms): 1,002 s on 16 vCPUs (AMD EPYC).", "r²SCAN+rVV10 energy and dipole of the stack's lower sheet in VASP, on 3×3 k-points (21 atoms): 708 s on 16 vCPUs (Intel Xeon).", "r²SCAN+rVV10 energy and dipole of the stack's upper sheet in VASP, on 3×3 k-points (21 atoms): 520 s on 16 vCPUs (AMD EPYC)."]}